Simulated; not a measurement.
{"formula": "CuIn2AsTe2", "space_group": "I-4m2", "property": "refractive index and optical absorption", "method": {"name": "r²SCAN+rVV10 by independent particles, moved to HSE06's gap, without excitons, local fields, phonons or spin–orbit coupling", "program": "dft"}, "notes": ["The remaining notes are on the crystal's structure and ground state.", "r²SCAN+rVV10 puts Cu's and Ag's filled d levels too high, so such a compound's gap is typically 0.6 to 1.1 eV too narrow, and can close.", "With spin–orbit coupling a gap in r²SCAN+rVV10 is usually too narrow, so it needn't be nearer the real one than the gap without."], "caution": "Some of these results are doubtful; see the notes after them.", "structure": {"cell": {"a": 4.356, "c": 18.505}, "sites": [["Cu", "2a", 0, 0, 0], ["In", "4e", 0, 0, 0.3309], ["As", "2c", 0, 0.5, 0.25], ["Te", "4f", 0, 0.5, 0.5735]], "relaxed_in": "r²SCAN+rVV10", "starting_structure": "a calculated one, made by putting other elements into a structure from the Materials Project or the Crystallography Open Database and relaxing it with the learned potential PET-OMat"}, "values": {"refractive_index_at_589_nm": null, "onset_of_direct_absorption_at_1_per_μm_eV": null}, "ground_state": {"method": "r²SCAN+rVV10", "program": "dft", "energy_above_hull_meV_per_atom": 2, "magnetic_order": "none"}, "notes_on_the_results": {"notes": ["The unshifted direct gap is under 0.15 eV. The dipoles grow as one over that gap, and a shift doesn't shrink them, so the absorption near the edge can be far too high. So none of the figures in these notes is given as a value.", "Optical spectrum by independent particles, in the DFT code with r²SCAN+rVV10, without excitons, local fields, phonons or spin–orbit coupling. Every transition is moved up by 0.50 eV, which makes the least direct gap 0.63 eV, as in HSE06. That is also its band gap.", "The transition across r²SCAN+rVV10's least direct gap, at Γ, is allowed: its Kane energy 2|p|²/m is 4.9 eV, as a mean over polarisations (7.3 across c and 0.00 along c). That is summed over the 2 transitions within about 0.03 eV of the lowest. Another strong one lies only 0.09 eV higher, and isn't counted.", "Averaged over polarisations, absorption reaches 1 per μm (10⁴ cm⁻¹) at 0.67 eV, which is 0.04 eV above the band gap of 0.63 eV, and 10 per μm at 1.78 eV. At 589 nm (2.10 eV) it is 22 per μm.", "Some polarisation reaches 1 per μm at 0.65 eV, and at 0.74 eV all of them do, a spread of 0.09 eV. By axis, it is first reached at 0.65 eV across c and 0.74 eV along c.", "Up to 8 eV, the mean ε₂ has peaks of 12 at 4.2 eV and 14 at 5.0 eV.", "With the ions held, the mean permittivity is 11.31 in the static limit, for a long-wave index of 3.36 and a birefringence of 0.126. At 589 nm the mean refractive index is 3.52 (3.32 across c and 3.89 along c), with a birefringence of 0.572. That photon's energy lies above the direct gap, so the index there is the real part of a complex one, and can change fast with the wavelength. The mean index doesn't rise from 656 nm to 486, where it is 3.75 and 3.45, so it has no Abbe number.", "Sunlight (AM1.5G) offers 61.4 mA/cm² above the band gap of 0.63 eV, of which a film 500 nm thick on a mirror, with no reflection at its front, absorbs 59.4. With only the radiative loss of a perfect absorber with that gap, the film's efficiency would be 19.5%.", "The shift exceeds the gap that it corrects, so the strength of the absorption near the edge is uncertain. If p, d or f levels of Te form a band edge, spin–orbit coupling mixes them, which can shrink the spread between polarisations."], "on_the_method": {"known_error": "Our tests don't cover a spectrum that fails its checks."}}, "run_times": {"this_property": ["HSE06 single point with band energies, 2 runs (6 atoms, 72 k-points): 40 s (bands at 3 k-points) and 56 s (bands at 1 k-point) on 16 vCPUs (AMD EPYC).", "HSE06 single point (6 atoms, 72 k-points): 18 s on 16 vCPUs (AMD EPYC).", "r²SCAN+rVV10 single point with independent-particle optics, 2 runs (6 atoms, 243 k-points): 43 s (1 k-point for the optics, 9 empty bands) and 12 min (32 empty bands) on 4 vCPUs (Intel Xeon).", "Together these used 82 vCPU-minutes."]}}